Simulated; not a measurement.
{"formula": "Ca2Ru2O7", "space_group": "Ima2", "property": "piezoelectric response", "method": {"name": "r²SCAN, from the Berry phases and stresses of strained cells, the Born charges and the vibrations at Γ, at 0 K, with those charges from Berry phases, and with the electronic permittivity in HSE06, in its magnetic order", "program": "dft", "known_error": "In our tests of r²SCAN on three crystals like wurtzite, d₃₃ was 2 to 20% from the measured one, and a soft crystal's coefficients, or those whose electrons' and atoms' parts largely cancel, can be much further off; none of those tests was on a magnet."}, "notes": ["Perturbation theory here doesn't take r²SCAN with spin, so the electronic permittivity, on which k² and g rest in part, is HSE06's. In our tests HSE06's electronic permittivity was 5% below the measured one in MnO, and 7 to 25% below PBEsol+U's in four oxides.", "The coefficients are the independent ones of one domain, in Voigt's notation, with x along a and y in the plane of a and b. e is for a held strain, and d for a free crystal. Both change sign in the inverted crystal.", "The remaining notes are on the crystal's structure and ground state.", "r²SCAN can choose the wrong magnetic order, or give one to a crystal that really has none."], "caution": "Some of these results are doubtful; see the notes after them.", "values": {"largest_longitudinal_e_C_per_m2": 0.59, "largest_longitudinal_d_pC_per_N": 2.1, "largest_shear_d_pC_per_N": 3.3, "size_of_hydrostatic_d_pC_per_N": 1.4, "largest_longitudinal_g_mV_m_per_N": 7.9, "largest_thickness_coupling_k2_percent": 0.4, "largest_shear_thickness_coupling_k2_percent": 0.4, "largest_clamped_film_e31f_C_per_m2": 0.21, "largest_harvesting_figure_GPa": 0.16, "e_C_per_m2": {"e15": 0.34, "e24": 0.13, "e31": 0.34, "e32": -0.05, "e33": 0.57}, "d_pC_per_N": {"d15": 3.3, "d24": 1.6, "d31": 1.1, "d32": -1.3, "d33": 1.7}, "elastic_constants_GPa": {"C11": 259, "C12": 104, "C13": 120, "C22": 229, "C23": 86.9, "C33": 336, "C44": 78.1, "C55": 102, "C66": 95.1}}, "structure": {"cell": {"a": 10.087, "b": 7.385, "c": 7.158}, "sites": [["Ca", "4a", 0, 0, 0], ["Ca", "4b", 0.25, 0.2316, 0.2523], ["Ru", "4a", 0, 0, 0.5037], ["Ru", "4b", 0.25, 0.7497, 0.7536], ["O", "4b", 0.25, 0.6631, 0.5013], ["O", "8c", 0.0949, 0.229, 0.5], ["O", "8c", 0.1173, 0.57, 0.2031], ["O", "8c", 0.1186, 0.5609, 0.7931]], "relaxed_in": "r²SCAN", "starting_structure": "a guess, made by putting other elements into another crystal's structure, and relaxing or resizing it with learned potentials"}, "ground_state": {"method": "r²SCAN", "program": "dft", "energy_above_hull_meV_per_atom": 0, "magnetic_order": "antiferromagnetic"}, "notes_on_the_results": {"notes": ["Those differ slightly, which adds to the error of any difference between the runs, and can by itself fail a check.", "The longitudinal e is largest in size along (x, y, z) = (0.50, 0.00, 0.87), at +0.59 C/m². Of that, +0.12 comes from the electrons with the atoms held, and +0.47 from the atoms' shifts, to which the vibration at 431 cm⁻¹ (77% O and 22% Ru, by kinetic energy) gives +0.28.", "A plate's most nearly longitudinal thickness vibration has a coupling k² of up to 0.4%, with the plate's normal along (x, y, z) = (0.45, 0.00, 0.89). Along it, the static permittivity with the cell held is 29.0, and the stiffness against stretching is 329 GPa. A shear thickness vibration's k² is up to 0.4%, with the normal along a. Its motion is along (x, y, z) = (0.00, 0.00, 1.00), with an e of 0.34 C/m² in size and a stiffness at zero field of 102 GPa. The static permittivity along that normal is 34.8.", "In a film that its substrate holds in the plane, the transverse coefficient e₃₁,f, which is the charge on its faces for a stretch in the plane, is up to 0.21 C/m² in size, with the film's normal along (x, y, z) = (0.54, 0.00, 0.84). With that normal, e₃₁,f is −0.21 C/m² for a stretch along (x, y, z) = (0.00, 1.00, 0.00), against −0.02 for one across that. Of the −0.21, −0.12 comes from the electrons with the atoms held, and −0.09 from the atoms' shifts, to which the vibration at 458 cm⁻¹ (89% O and 11% Ru, by kinetic energy) gives −0.36. The harvesting figure e₃₁,f²/ε is up to 0.16 GPa, with the normal along (x, y, z) = (0.47, 0.00, 0.88), where the film's relative permittivity is 29.3.", "In size, the largest longitudinal d is 2.1 pC/N, along (x, y, z) = (0.68, 0.00, 0.73). The largest voltage coefficient g of a plate with electrodes on its faces, which is d over the free crystal's permittivity, both along its normal, is 7.9 mV m/N, along (x, y, z) = (0.61, 0.00, 0.79). The largest shear coefficient of any cut is 3.3 pC/N in size, with the field along a, and the shear in a plane that contains the field. The hydrostatic coefficient, which is the polarisation that an equal pressure on all sides gives, is 1.4 pC/N in size. For a field along the polar axis, in whichever sense gives the larger result, the least of the three principal strain coefficients is −1.3 pC/N.", "For comparison, the crystal was relaxed again and calculated wholly in PBEsol, with a U of 3.5 eV on Ru. Its volume there is 0.9% smaller. Its gap on the k-mesh is then 0.66 eV. That gives a largest longitudinal e of 0.43 C/m² and d of 1.7 pC/N. That relaxation, and any run in PBEsol with phonons or Berry phases, count in this record's times, but not in its values.", "The remaining notes are on the crystal's structure and ground state.", "The crystal's relaxation began in space group Imma with 22 atoms in the primitive cell, and didn't keep that symmetry.", "Without a U, the gap in r²SCAN of a compound with moments on an open d shell can be several times too narrow.", "The ground state leaves out spin–orbit coupling, which is strong on Ru, and can change or remove the moments, and with them the order and any gap."]}, "run_times": {"this_property": ["r²SCAN finite-difference Γ-point phonons with their ground state (44 atoms, 72 k-points, spin-polarised): 2.6 h on 16 vCPUs (AMD EPYC).", "r²SCAN single point with Berry-phase polarisation, 37 runs (44 atoms, 120 k-points, spin-polarised): 7.5 to 22 min each on 16 vCPUs (AMD EPYC), summing to 7.2 h.", "HSE06 single point (44 atoms, 3×3×3 k-mesh, spin-polarised): 2.6 min on 16 vCPUs (AMD EPYC).", "HSE06 DFPT permittivity and Born charges with their ground state (44 atoms, 3×3×3 k-mesh, further k-points of its own for the field's response, spin-polarised): 27 min on 32 vCPUs (AMD EPYC).", "r²SCAN single point with Berry-phase polarisation, 7 runs (44 atoms, 210 k-points, spin-polarised): 81 s to 2.1 min each on 16 vCPUs (AMD EPYC), summing to 12 min.", "PBEsol+U single point (44 atoms, 24 k-points, spin-polarised): 49 s on 4 vCPUs (AMD EPYC).", "PBEsol+U single point, 2 runs (44 atoms, spin-polarised): 57 s (72 k-points) and 94 s (128 k-points) on 16 vCPUs (AMD EPYC).", "PBEsol+U relaxation (44 atoms, 36 k-points, spin-polarised, 6 steps): 86 s on 16 vCPUs (AMD EPYC).", "PBEsol+U single point with band energies, 3 runs (44 atoms, 72 k-points, spin-polarised): from 76 s (bands at 6 k-points) to 2.9 min (bands at 72 k-points) on 16 vCPUs (AMD EPYC), summing to 5.6 min.", "PBEsol+U DFPT Γ-point phonons, permittivity and Born charges with their ground state (44 atoms, 72 k-points, 288-point k-mesh for the field's response in a reduced basis, spin-polarised): 3.1 h on 32 vCPUs (Intel Xeon).", "PBEsol+U single point with Berry-phase polarisation, 7 runs (44 atoms, 210 k-points, spin-polarised): 1.8 to 2.8 min each on 16 vCPUs (AMD EPYC), summing to 17 min.", "Together these used 282 vCPU-hours."]}}